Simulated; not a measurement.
{"formula": "K2Se2", "space_group": "P-62m", "property": "electronic permittivity and Born charges", "method": {"name": "HSE06 perturbation theory, with the ions held, on the structure from r²SCAN+rVV10", "program": "dft", "known_error": "In our tests of HSE06 on 19 crystals without moments, the electronic permittivity was typically 2% from the measured one, and at worst 35% too low."}, "notes": ["The indices and the reflectance, at normal incidence, hold well below the gap and above the vibrations, and the polarisability is by Clausius and Mossotti's relation. A single permittivity is a mean over directions, and the single index and the reflectance follow from the mean electronic permittivity. The principal indices are listed lowest first, and the birefringence is their spread.", "Tensors have x along a and y in the plane of a and b, and a Born tensor is that of the atom at its site's listed position, with a row for each direction of the field. An element's sites are numbered in the structure's order.", "The structure's stability wasn't tested in HSE06."], "caution": "Some of these results are doubtful; see the notes after them.", "structure": {"cell": {"a": 8.842, "c": 5.995}, "sites": [["K", "3f", 0.3146, 0, 0], ["K", "3g", 0.6489, 0, 0.5], ["Se", "2e", 0, 0, 0.2994], ["Se", "4h", "1/3", "2/3", 0.2019]], "relaxed_in": "r²SCAN+rVV10", "starting_structure": "a calculated one from the Materials Project"}, "values": {"electronic_permittivity": 3.36, "refractive_index": 1.83, "principal_refractive_indices": [1.698, 1.698, 2.081], "birefringence": 0.384, "reflectance_below_the_gap": 0.087, "electronic_polarisability_Å3_per_formula_unit": 14.2, "electronic_permittivity_tensor": [[2.88, 0, 0], [0, 2.88, 0], [0, 0, 4.33]], "born_charges_e": [{"site": "K1", "mean": 1.03, "tensor": [[1.1, 0, 0], [0, 1.11, 0], [0, 0, 0.89]]}, {"site": "K2", "mean": 1.12, "tensor": [[1.12, 0, 0], [0, 1.11, 0], [0, 0, 1.13]]}, {"site": "Se1", "mean": -1.07, "tensor": [[-1.11, 0, 0], [0, -1.11, 0], [0, 0, -1.0]]}, {"site": "Se2", "mean": -1.08, "tensor": [[-1.11, 0, 0], [0, -1.11, 0], [0, 0, -1.01]]}]}, "ground_state": {"method": "r²SCAN+rVV10", "program": "dft", "energy_above_hull_meV_per_atom": 0, "magnetic_order": "none"}, "notes_on_the_results": {"notes": ["Those differ slightly, which adds to the error of any difference between the runs, and can by itself fail a check.", "The field's k-mesh was a little too coarse. So HSE06's response is corrected by two thirds of the change that r²SCAN shows from that mesh to a converged one, since HSE06's electronic permittivity changed by about that share in our tests. Uncorrected, the mean electronic permittivity is 3.33.", "Where the gap without exact exchange is narrow or closed, as it is here, HSE06's electronic permittivity can be far off.", "The remaining notes are on the crystal's structure and ground state.", "At its size, the gap in r²SCAN+rVV10 is typically 20 to 40% too narrow, by our tests, and can be under half the real one."]}, "run_times": {"this_property": ["HSE06 single point (12 atoms, 12 k-points): 17 s on 16 vCPUs (AMD EPYC).", "HSE06 DFPT permittivity and Born charges with their ground state (12 atoms, 12 k-points): 6.0 min on 16 vCPUs (AMD EPYC).", "r²SCAN DFPT permittivity and Born charges with their ground state (12 atoms, 12 k-points): 1.8 min on 4 vCPUs (AMD EPYC).", "r²SCAN DFPT permittivity and Born charges with their ground state (12 atoms, 45 k-points, 96-point k-mesh for the density and further k-points of its own for the field's response): 75 s on 16 vCPUs (AMD EPYC).", "Together these used 2.1 vCPU-hours."]}}